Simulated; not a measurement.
{"formula": "Fe7C3", "space_group": "Pnma", "property": "the elastic constants, and the bulk, shear and Young's moduli, in a hybrid", "method": {"name": "small strains in a hybrid, starting from the crystal as relaxed in r²SCAN0", "program": "dft", "run_in": "r²SCAN0", "as_run": ["There are no elastic constants in r²SCAN0. A strained cell's energy doesn't fit a stress that is linear in the strain, as happens near an instability. That was in r²SCAN at r²SCAN0's lattice, where the cells are first relaxed, so none was run in r²SCAN0."], "in_general": "The crystal is strained slightly along each independent direction, in the hybrid that relaxed it and its own magnetic order. Each cell's atoms are relaxed on a coarse k-mesh, and r²SCAN's change of stress on a fine one corrects for that, except in a magnetic or correlated insulator, or where a strain nearly closes r²SCAN's gap. The moduli are Hill's means at 0 K. The DFT code relaxes the crystal and each strained cell's atoms, and gives the stresses. Our own scripts combine them and fit the constants."}, "structure": {"cell": {"a": 4.669, "b": 7.065, "c": 12.579}, "sites": [["Fe", "4c", 0.0433, 0.25, 0.1153], ["Fe", "4c", 0.2456, 0.25, 0.9152], ["Fe", "4c", 0.198, 0.25, 0.7053], ["Fe", "8d", 0.0558, 0.0648, 0.3083], ["Fe", "8d", 0.2551, 0.5611, 0.0303], ["C", "4c", 0.4709, 0.25, 0.0596], ["C", "8d", 0.0307, 0.0292, 0.8365]], "relaxed_in": "r²SCAN0", "starting_structure": "a calculated one from the Materials Project"}, "values": {"bulk_modulus_in_GPa": null, "shear_modulus_in_GPa": null, "Young's_modulus_in_GPa": null}, "notes_on_the_results": {"notes": ["There are no elastic constants in r²SCAN0. A strained cell's energy doesn't fit a stress that is linear in the strain, as happens near an instability. That was in r²SCAN at r²SCAN0's lattice, where the cells are first relaxed, so none was run in r²SCAN0."]}, "run_times": {"this_calculation": ["r²SCAN relaxation in a fixed cell for the elastic constants, 5 runs (40 atoms, 280 k-points, spin-polarised): from 40 min to 80 min (both of those: 10 steps) on 16 vCPUs, summing to 5.0 h.", "r²SCAN relaxation in a fixed cell for the elastic constants, 4 runs (40 atoms, 280 k-points, spin-polarised): from 57 min (19 steps) to 92 min (13 steps) on 32 vCPUs, summing to 4.9 h.", "Together these used 238 vCPU-hours."]}}